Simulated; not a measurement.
{"formula": "K2TaF6", "space_group": "P4_2/mnm", "property": "refractive index and optical absorption", "method": {"name": "r²SCAN by independent particles, moved to HSE06's gap, without excitons, local fields, phonons or spin–orbit coupling", "program": "dft", "known_error": "We have no test on magnets, and in our tests on 54 other crystals with direct gaps over 1.2 eV, it missed the refractive index measured below the gap by 3% on average."}, "notes": ["Spin–orbit coupling, which is left out, may change the gap and this spectrum.", "The onsets share the error of HSE06's gap. In our one test on a magnet of a 4d or 5d metal HSE06's gap was about 2 eV wider than the measured one, and in 44 magnetic insulators of 3d metals it missed by 0.7 eV on average.", "The remaining notes are on the crystal's structure and ground state.", "The magnetic orders were compared without spin–orbit coupling, which is strong on Ta, and can change which is lowest.", "r²SCAN can choose the wrong magnetic order, or give one to a crystal that really has none."], "caution": "Some of these results are doubtful; see the notes after them.", "structure": {"cell": {"a": 5.592, "c": 11.049}, "sites": [["K", "4e", 0, 0, 0.3373], ["Ta", "2a", 0, 0, 0], ["F", "4f", 0.255, 0.255, 0], ["F", "8j", 0.3226, 0.3226, 0.3741]], "relaxed_in": "r²SCAN", "starting_structure": "a guess, made by putting other elements into a known structure and scaling its cell"}, "values": {"refractive_index_at_long_wavelengths": 1.4, "electronic_permittivity": 1.96, "refractive_index_at_589_nm": 1.42, "refractive_index_at_589_nm_by_polarisation": {"across c": 1.41, "along c": 1.43}, "birefringence_at_long_wavelengths": 0.014, "birefringence_at_589_nm": 0.025, "abbe_number": null, "onset_of_direct_absorption_at_1_per_μm_eV": 6.66, "onset_above_band_gap_eV": 4.61, "onset_of_direct_absorption_at_10_per_μm_eV": 8.87, "direct_absorption_at_589_nm_per_μm": 0.041, "efficiency_of_an_ideal_solar_cell_0.5_μm_thick_by_direct_absorption_percent": 1.1}, "ground_state": {"method": "r²SCAN", "program": "dft", "energy_above_hull_meV_per_atom": 135, "magnetic_order": "ferromagnetic", "kind_of_order_is_decided_in_this_method": false}, "notes_on_the_results": {"notes": ["Every transition is moved up by 1.37 eV, which makes the least direct gap 2.05 eV, as in HSE06. That is also its band gap.", "The transition across r²SCAN's least direct gap, at Γ, is forbidden or nearly so: its Kane energy 2|p|²/m is under 0.01 eV. No transition at that point up to 3.0 eV higher has a mean Kane energy of 1 eV.", "Direct absorption that is under 1 per μm, but can still matter in a thick piece, begins at the least direct gap of 2.05 eV.", "Some polarisation reaches 1 per μm at 2.18 eV, but from 2.20 to 6.10 eV none does, and only at 7.04 eV do they all. By axis, it is first reached at 7.04 eV across c and 2.18 eV along c. In between, the strongest absorption falls back to 0.00 per μm, at 2.36 eV.", "Light of 589 nm lies above the direct gap, so the index there is the real part of a complex one, which we haven't tested and which can change fast with the wavelength. The mean index rises by 0.0022 from 656 to 486 nm, for an Abbe number of 189.9, which doesn't count, since the crystal absorbs at or near those wavelengths.", "Sunlight (AM1.5G) offers 13.4 mA/cm² above the band gap of 2.05 eV, of which a film 500 nm thick on a mirror, with no reflection at its front, absorbs 0.7. With only the radiative loss of a perfect absorber with that gap, a film's efficiency would be 1.1%. That is as uncertain as the absorption near the edge.", "The shift exceeds the gap that it corrects, so the strength of the absorption near the edge is uncertain. Where that absorption is strong, the index is uncertain too, even at long wavelengths. In a magnet one shift for all transitions is crude, and those within an ion's own shell, which colour many such crystals, are missing.", "A weaker band lies below the main absorption, and the onset at 1 per μm may be either's.", "The remaining notes are on the crystal's structure and ground state.", "Started from a learned potential's guess instead, DFT relaxes the crystal into another form, with space group P4_2/mnm and 18.94 Å³ per atom, which is 17 meV per atom lower, and which the energy above the hull doesn't count.", "The magnetic order is undecided, since the lowest states are too close to rank with confidence.", "Without a U, the gap in r²SCAN of a compound with moments on an open d shell can be several times too narrow."]}, "run_times": {"this_property": ["HSE06 single point with band energies (18 atoms, 18 k-points, bands at 4 k-points, spin-polarised): 24 s on 16 vCPUs (AMD EPYC).", "r²SCAN single point with independent-particle optics (18 atoms, 128 k-points, 152 bands, k·p interpolation between the k-points, spin-polarised): 46 s on 16 vCPUs (Intel Xeon).", "r²SCAN single point with independent-particle optics (18 atoms, 128 k-points, 1 k-point for the optics, 36 empty bands, spin-polarised): 36 s on 16 vCPUs (Intel Xeon).", "Together these used 28 vCPU-minutes."]}}